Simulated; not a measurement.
{"material": "Im-3m Fe(100) on Pm-3m MgPd(100)", "family": "joints between two conductors", "design": {"substrate": "MgPd", "film": "Fe", "fit": 1}, "method": "One abrupt interface between two stoichiometric slabs in vacuum, at 0 K, with the film strained to the substrate. Indices are on the axes of each space group's standard setting. Each crystal was relaxed beforehand in r²SCAN+rVV10 in VASP. The learned potential PET-MAD ranked its faces and endings, and with D3 chose the arrangement, and but for magnetic metals and some other magnets set the film's thinning and inner displacements and each slab's far face, which DFT holds as they are. r²SCAN+rVV10 in our DFT code (PAW, 480 eV, dipole correction) relaxed up to 6 Å on each side of the interface, and the same atoms of each slab alone, for up to three pairs of endings. The values are those of the pair with the highest work of separation less the cost of its two cuts, which is the potential's less what the bare slabs gain in DFT.", "check_against_measurements": {"summary": "The works were compared with published values for 30 pairs. The 6 pairs of solid elements, whose values rest on estimated surface energies, were 0.27 J/m² off (root mean square), but the 24 of a metal on a carbide, nitride or boride, mostly measured as liquid drops and then raised by 28% (the median by which the solid metals' calculated surface energies exceed their liquids' measured surface tensions), were 1.3 J/m² too high on average, and their differences hardly beat predicting none (1.15 against 1.26 J/m²). The work functions of 41 faces, nearly all of elements, were 0.31 eV off, and 0.11 eV too low on average. Works between other compounds, and the distance, are unchecked. About a fifth of the library was added after this comparison: most of its magnets, ordered alloys and semimetals, every crystal of over 24 atoms, and those with Pr, Nd or a noble gas.", "properties": {"work of separation": {"bar": "missed, with an error in a change of 1.18 J/m², against a bar of 0.45 and 1.44 for predicting no change", "least_change_taken_as_resolved": "1.45 J/m²"}, "contact potential": {"bar": "missed, with an error in a change of 0.41 eV, against a bar of 0.30 and 0.82 for predicting no change", "least_change_taken_as_resolved": "0.45 eV"}}}, "warnings": ["Nothing tests how far the two crystals would react in time, or whether this interface could be grown. Other faces, endings or oxygen contents can give very different values."], "substrate": {"formula": "MgPd", "space_group": "Pm-3m", "lattice_lengths_A": [3.142, 3.142, 3.142], "face": "(100)", "cells_in_the_ending": 1, "outer_planes_before_relaxing": "Pd, Mg at 1.6 Å", "on_the_relaxed_bare_face": "each element's outermost atom lies at a depth of 0.0 Å for Pd and 1.4 Å for Mg", "bare_work_function_eV": 4.58}, "film": {"formula": "Fe", "space_group": "Im-3m", "lattice_lengths_A": [2.855, 2.855, 2.855], "face": "(100)", "cells_in_the_ending": 1, "outer_planes_before_relaxing": "Fe, Fe at 1.4 Å, Fe at 2.9 Å", "note": "The lattice lengths are the unstrained crystal's, and the bare levels the strained film's.", "bare_work_function_eV": 3.86}, "fit": "5 cells of Fe(100) on 4 of MgPd(100), with [012] along [010], in 39.5 Å² and 77 atoms; the film is strained by −1.6% and −1.6% in the plane and +1.7% along its normal", "values": {"work_of_separation_J_per_m2": 3.37, "shortest_distance_across_A": 2.52, "contact_potential_eV": -0.72}, "standard_errors": {}, "definitions": {"work_of_separation_J_per_m2": "The energy to part the interface into two relaxed slabs, with the film still strained.", "shortest_distance_across_A": "The shortest distance between an atom of the substrate and one of the film.", "contact_potential_eV": "The film's work function less the substrate's, on the bare faces that join."}, "search": ["the learned potential PET-MAD, with D3's dispersion, relaxed 32 placings of 2 pairs of endings, and has a work of separation of 4.35 J/m² for this one", "MgPd ends, before relaxing and in one cell of its face, in Pd, Mg at 1.6 Å", "the potential has no spin, and was given Cr in place of Fe", "in the search, ferromagnetic Fe kept its bulk's structure throughout"], "other_endings": [], "bonding": "shortest distance across 2.52 Å (Fe–Pd, the film's atom first); contacts within 1.17 times their covalent radii and 0.7 Å of both atoms' shortest: Fe–Pd 50.6 per nm² at 2.52–3.12 Å", "structure": {"cell_A": [[6.284, 0.0, 0.0], [0.0, 6.284, 0.0], [0.0, 0.0, 38.4]], "symbols": "Mg Pd Mg Pd Mg Pd Mg Pd Mg Pd Mg Pd Mg Pd Mg Pd Mg Pd Mg Pd Mg Pd Mg Pd Mg Pd Mg Pd Mg Pd Mg Pd Fe Fe Fe Fe Fe Fe Fe Fe Fe Fe Fe Fe Fe Fe Fe Fe Fe Fe Fe Fe Fe Fe Fe Fe Fe Fe Fe Fe Fe Fe Fe Fe Fe Fe Fe Fe Fe Fe Fe Fe Fe Fe Fe Fe Fe", "substrate_atoms": 32, "positions_from_the_learned_potential_A": [[6.28, 0.0, 6.92], [1.57, 1.57, 8.39], [0.0, 0.0, 10.0], [1.57, 1.57, 11.55], [6.28, 0.01, 13.1], [1.53, 1.6, 14.68], [6.28, 0.02, 16.09], [1.3, 0.75, 18.17], [6.28, 3.14, 6.92], [1.57, 4.71, 8.39], [0.0, 3.14, 10.0], [1.57, 4.71, 11.55], [6.28, 3.14, 13.1], [1.52, 4.68, 14.66], [6.26, 3.19, 17.17], [2.49, 4.46, 18.2], [3.14, 0.0, 6.92], [4.71, 1.57, 8.39], [3.14, 0.0, 10.0], [4.71, 1.57, 11.55], [3.16, 0.01, 13.19], [4.76, 1.66, 14.71], [3.15, 0.02, 16.26], [3.87, 1.93, 18.18], [3.14, 3.14, 6.92], [4.71, 4.71, 8.39], [3.14, 3.14, 10.0], [4.71, 4.71, 11.55], [3.14, 3.16, 13.11], [4.79, 4.65, 14.69], [3.09, 3.16, 16.1], [5.06, 5.66, 18.2], [0.66, 5.09, 31.48], [0.03, 3.2, 30.03], [0.66, 5.09, 28.57], [0.03, 3.2, 27.12], [0.66, 5.09, 25.67], [0.03, 3.2, 24.22], [0.66, 5.09, 22.77], [0.03, 3.2, 21.31], [0.66, 5.09, 19.86], [1.92, 2.57, 31.48], [1.29, 0.69, 30.03], [1.92, 2.57, 28.57], [1.29, 0.69, 27.12], [1.92, 2.57, 25.67], [1.29, 0.69, 24.22], [1.92, 2.57, 22.77], [1.29, 0.69, 21.31], [1.92, 2.57, 19.86], [4.43, 3.83, 31.48], [3.8, 1.94, 30.03], [4.43, 3.83, 28.57], [3.8, 1.94, 27.12], [4.43, 3.83, 25.67], [3.8, 1.94, 24.22], [4.43, 3.83, 22.77], [3.8, 1.94, 21.31], [4.43, 3.83, 19.86], [5.69, 1.32, 31.48], [5.06, 5.71, 30.03], [5.69, 1.32, 28.57], [5.06, 5.71, 27.12], [5.69, 1.32, 25.67], [5.06, 5.71, 24.22], [5.69, 1.32, 22.77], [5.06, 5.71, 21.31], [5.69, 1.32, 19.86], [3.18, 0.06, 31.48], [2.55, 4.46, 30.03], [3.18, 0.06, 28.57], [2.55, 4.46, 27.12], [3.18, 0.06, 25.67], [2.55, 4.46, 24.22], [3.18, 0.06, 22.77], [2.55, 4.46, 21.31], [3.18, 0.06, 19.86]], "relaxed_positions_A": [[6.28, 0.0, 6.92], [1.57, 1.57, 8.39], [0.0, 0.0, 10.0], [1.57, 1.57, 11.55], [6.28, 0.0, 13.15], [1.52, 1.61, 14.76], [6.29, 0.01, 16.2], [1.29, 0.74, 18.28], [6.28, 3.14, 6.92], [1.57, 4.71, 8.39], [0.0, 3.14, 10.0], [1.57, 4.71, 11.55], [6.29, 3.14, 13.15], [1.52, 4.67, 14.76], [6.28, 3.17, 17.19], [2.47, 4.44, 18.29], [3.14, 0.0, 6.92], [4.71, 1.57, 8.39], [3.14, 0.0, 10.0], [4.71, 1.57, 11.55], [3.15, 0.0, 13.23], [4.76, 1.64, 14.78], [3.16, 0.01, 16.37], [3.87, 1.9, 18.27], [3.14, 3.14, 6.92], [4.71, 4.71, 8.39], [3.14, 3.14, 10.0], [4.71, 4.71, 11.55], [3.15, 3.15, 13.15], [4.78, 4.66, 14.78], [3.11, 3.15, 16.2], [5.04, 5.62, 18.3], [0.66, 5.06, 31.56], [0.03, 3.18, 30.11], [0.66, 5.06, 28.66], [0.03, 3.18, 27.21], [0.66, 5.06, 25.76], [0.03, 3.18, 24.3], [0.66, 5.07, 22.85], [0.03, 3.18, 21.42], [0.62, 5.03, 19.9], [1.91, 2.55, 31.56], [1.28, 0.66, 30.11], [1.91, 2.55, 28.66], [1.28, 0.66, 27.21], [1.91, 2.55, 25.76], [1.29, 0.66, 24.3], [1.92, 2.55, 22.85], [1.28, 0.66, 21.4], [1.88, 2.58, 19.9], [4.43, 3.81, 31.56], [3.8, 1.92, 30.11], [4.43, 3.81, 28.66], [3.8, 1.92, 27.21], [4.43, 3.81, 25.76], [3.8, 1.92, 24.3], [4.42, 3.81, 22.85], [3.8, 1.92, 21.4], [4.46, 3.77, 19.91], [5.68, 1.29, 31.56], [5.06, 5.69, 30.11], [5.68, 1.29, 28.66], [5.06, 5.69, 27.21], [5.68, 1.29, 25.76], [5.05, 5.69, 24.3], [5.68, 1.29, 22.85], [5.06, 5.69, 21.39], [5.72, 1.33, 19.9], [3.17, 0.04, 31.56], [2.54, 4.43, 30.11], [3.17, 0.04, 28.66], [2.54, 4.43, 27.21], [3.17, 0.04, 25.76], [2.54, 4.44, 24.3], [3.17, 0.03, 22.84], [2.54, 4.43, 21.4], [3.16, 0.04, 19.93]], "largest_force_eV_per_A": 0.043}, "run_times": ["structure search with the learned potential PET-MAD and D3 (77 atoms): 141 s on 16 vCPUs (AMD EPYC).", "r²SCAN+rVV10 relaxation of a slab in our DFT code, 3 runs (32 to 77 atoms): 80 to 995 s each on 16 vCPUs (AMD EPYC, Intel Xeon).", "r²SCAN+rVV10 single point of a slab in our DFT code, 3 runs (32 to 77 atoms): 77 to 531 s each on 16 vCPUs (Intel Xeon)."]}